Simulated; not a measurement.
{"formula": "SiSe2", "space_group": "Ibam", "property": "effective masses", "method": {"name": "r²SCAN+rVV10 without spin–orbit coupling or phonons, as the bare bands' conductivity masses, averaged over each edge's carriers at 300 K", "program": "The DFT code and BoltzTraP2 26.3.1", "known_error": "In our tests against HSE06 with spin–orbit coupling, r²SCAN's mean masses were 8% off for the electrons of 12 semiconductors and 13% off for the holes of nine, which were mostly too light."}, "notes": ["A carrier's mass is the harmonic mean over directions.", "The distance to the next band is the least at one k-point, among the states within 0.1 eV of the edge.", "Coordinates of k are in the reciprocal axes of the conventional cell.", "The remaining notes are on the crystal's structure and ground state.", "A real form can lie above another if it is made at high pressure or temperature. DFT can also misrank two forms, as r²SCAN puts rutile above anatase, and hcp Co above bcc.", "The gap in r²SCAN+rVV10 is typically 20 to 30% too narrow, by our tests."], "caution": "The crystal's structure or ground state is in some doubt; see the notes after the results.", "structure": {"cell": {"a": 5.998, "b": 9.571, "c": 5.849}, "sites": [["Si", "4a", 0, 0, 0.25], ["Se", "8j", 0.2146, 0.1244, 0]], "relaxed_in": "r²SCAN+rVV10", "starting_structure": "a measured one from the Crystallography Open Database"}, "values": {"electron_mass_mₑ": 0.69, "electron_masses_by_direction_mₑ": {"along b": 0.5, "along a": 0.59, "along c": 1.5}, "electron_density_of_states_mass_mₑ": 0.75, "effective_density_of_conduction_states_at_300_K_per_cm3": 1.6e+19, "conduction_bottom_at": "zone-boundary point k = (0, 1, 0)", "distance_to_the_next_conduction_band_eV": 1.47, "hole_mass_mₑ": 1.5, "hole_masses_by_direction_mₑ": {"along c": 1.1, "along a": 1.2, "along b": 3.4}, "hole_density_of_states_mass_mₑ": 2.4, "effective_density_of_valence_states_at_300_K_per_cm3": 9.4e+19, "valence_top_at": "near k = (0.6, 0, 0)", "distance_to_the_next_valence_band_eV": 0.69}, "ground_state": {"method": "r²SCAN+rVV10", "program": "dft", "energy_above_hull_meV_per_atom": 15, "magnetic_order": "none"}, "notes_on_the_results": {"notes": ["The remaining notes are on the crystal's structure and ground state.", "The crystal lies 15 meV per atom above another structure of this formula, one built by analogy with a form of SiS₂, in space group P2_1/c, whose strongest bonds, judged by their lengths, form layers."]}, "run_times": {"this_property": ["r²SCAN+rVV10 single point with band energies, 3 runs (6 atoms, 72 k-points): from 8 s (bands at 58 k-points) to 18 s (bands at 1 k-point) on 4 vCPUs, summing to 38 s.", "r²SCAN+rVV10 single point with band energies, 4 runs (6 atoms, 72 k-points): from 6 s (bands at 234 k-points) to 12 s (bands at 254 k-points) on 16 vCPUs, summing to 30 s.", "BoltzTraP2, band interpolation and Boltzmann transport (6 atoms, 2 bands, 535 irreducible k-points): 19 s on 4 vCPUs (AMD EPYC).", "Together these used 12 vCPU-minutes."]}}